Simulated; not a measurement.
{"step": "AlH(CH3)Cl* → Al(CH3)Cl* + H*", "face": "Al₃Ta(110)", "about": "Part of a network of reactions for the thermal atomic layer deposition of Al3Ta on itself. The slab was cut from the crystal at rev-vdW-DF2's lattice (a = 3.846, c = 8.550 Å), and is 8.1 Å thick, with its lowest 57% of atoms held and Al outermost. In rev-vdW-DF2 it had the lowest surface energy of 23 endings of 9 low-index faces that aren't polar, each in its smallest cell, at chemical potentials midway between those of the film's equilibria with its two neighbouring solids. In rev-vdW-DF2's tests of this slab with Cl, CO and an adatom, a finer k-mesh than the energies' moved an energy of adsorption by up to 0.01 eV (0.7%), a wider cell (where the site was the same) by 0.01 eV (0.6%), and more held layers by 0.04 eV (2.3%), where the percentages are of those energies' mean size.", "method": "Plane-wave PAW DFT in our DFT code. rev-vdW-DF2 made the structures and vibrations, from starts that learned potentials proposed, and r²SCAN+rVV10, optB88-vdW and RPBE are single points on those structures. optB88-vdW is close kin to rev-vdW-DF2, so their agreement shows little, and RPBE has no dispersion, so it binds large fragments too weakly. A star marks what is adsorbed. Each fragment is alone in its cell on a clean face, where a film that grows is crowded and rough. Energies are electronic, with no zero-point energy unless they say so. The slab is Al66Ta18, with its lowest 48 atoms held, in a cell of 1.40 nm² by 25 Å, with a dipole correction. Its k-mesh is 2×2 shifted for structures and 3×3 for energies, which are extrapolated from a Gaussian smearing of 0.2 eV. Each energy had a search for lower electronic states. rev-vdW-DF2's also tested for a magnet, and the other methods have spin only where it found one. Wavenumbers are with the slab held still, so by the reduced mass the stretch of a bond to one of its atoms is too low, by up to about half where that atom is much the lighter. Reactants and products are each at their lowest found, and apart, from runs that aren't among those timed here. Free molecules and solids were relaxed in rev-vdW-DF2 too, in cells and meshes of their own, and each method has one cutoff for them and the slab. Atoms count as bonded within 1.22 times the sum of their covalent radii plus 0.1 Å, and hollows of different stacking aren't told apart.", "search": "The learned potential PET-MAD began 18 scans and 40 guesses with the bonds half made, and refined the lowest, which it also tried at 24 other places. Another learned potential climbed from 32 copies of the lowest tops. DFT tried 3 of the lowest paths, and a lower one may exist. Moves between sites and conformers are taken to be faster than the step. One calculator jumped between all these structures, which is the likely cause of any warning on its trajectory's energy.", "known_errors": ["Against 15 barriers of small molecules on Ru, Rh, Ir and NiAl, derived from measurements (three are those of functionals that match molecular beams, one of them RPBE), the mean absolute error was 0.41 eV (46% of the mean size) in rev-vdW-DF2, 0.50 (55%) in r²SCAN+rVV10, 0.35 (39%) in optB88-vdW and 0.16 (18%) in RPBE. On average rev-vdW-DF2 put the 7 from the gas 0.56 eV (77%) too low, the 5 splittings on the surface 0.29 eV (31%) too low and the 3 recombinations 0.28 eV (22%) too high. In rev-vdW-DF2, 29 differences between them of over 0.2 eV (0.87 on average) were 58% off, and 86% had the right sign. So rev-vdW-DF2 missed our pass mark (0.2 eV and 25%, with differences under 50% off and 85% right in sign). RPBE met it. Trends between faces are barely tested. No measured case had a halogen, a precursor or a large ligand, or was on Mo or a silicide.", "In all 26 whole reactions that were checked against tabulated enthalpies (of metal halides, carbonyls and RuO₄), all four methods put the way from the gaseous precursor to the film too far uphill, by a mean 1.6 to 1.9 eV a molecule (47% to 57% of the mean size). Their spread doesn't show this error, and how it's shared among the steps is unknown.", "A random 162 steps were searched again on PET-MAD alone, about three times as hard and from another seed. In rev-vdW-DF2 its top was over 0.1 eV lower (about 14% of a typical barrier) in 24, and that much higher in 11. Only 10 of the lower ones were converged saddles that lead to the products, and those were at most 0.5 eV lower.", "As a test of the program alone, VASP made r²SCAN+rVV10 single points on the same structures for 1099 steps of smaller fragments without spin. Its barriers differed from our DFT code's by a mean 0.004 eV (0.6% of their mean size), and by at most 0.03."], "outcome": "The top is a saddle that was converged on DFT's forces, with a negative curvature along its mode. DFT relaxations from its two sides gave the structures before and after it. Those could stop at 0.05 eV/Å, so either may be a shelf and no true minimum.", "top_above_the_reactants_eV": {"rev-vdW-DF2": 0.46, "r²SCAN+rVV10": 0.51, "optB88-vdW": 0.48, "RPBE": 0.45, "range": "0.06 eV, 13% of their mean size (0.05 eV without RPBE)"}, "top_above_the_free_molecule_eV": {"rev-vdW-DF2": -1.55, "r²SCAN+rVV10": -1.7, "optB88-vdW": -1.49, "RPBE": -0.88, "range": "0.82 eV, 58% of their mean size (0.21 eV without RPBE)", "signs": "agree"}, "reaction_energy_eV": {"rev-vdW-DF2": 0.64, "r²SCAN+rVV10": 0.7, "optB88-vdW": 0.66, "RPBE": 0.61, "range": "0.09 eV, 14% of their mean size (0.06 eV without RPBE)", "signs": "agree"}, "rates": {"about": "By transition-state theory, at kT/h over the highest in free energy of the top and the two sides, with no tunnelling, diffusion or count of equivalent paths. Where two fragments meet, a constant is per site, and is to be multiplied by both coverages. The adsorbate's atoms vibrate harmonically on a rigid slab, with imaginary modes and those under 50 cm⁻¹ raised to that, which understates the entropy of what is loosely bound.", "°C": [200, 300, 400], "forward": {"rev-vdW-DF2_zero_point_change_to_the_top_eV": -0.06, "rev-vdW-DF2_prefactor_over_the_top_at_300_°C_per_s": "2.2e+13", "log10_rate_constant_per_s": {"rev-vdW-DF2": [7.0, 8.2, 9.1], "r²SCAN+rVV10": [6.4, 7.7, 8.7], "optB88-vdW": [6.8, 8.0, 8.9], "RPBE": [7.3, 8.5, 9.4], "range": [0.9, 0.8, 0.7], "range_without_RPBE": [0.6, 0.5, 0.4]}}, "backward": "In every method its free energy only falls, so it's at the theory's ceiling of kT/h, about 1e13 per s.", "from_the_gas": {"about": "Of an ideal gas that is trapped at every collision, and then either leaves or takes this step, on 15 sites a nm².", "collisions_per_site_and_s_at_10_Pa": [9100.0, 8300.0, 7600.0], "log10_chance_per_collision": {"rev-vdW-DF2": [0.0, 0.0, 0.0], "r²SCAN+rVV10": [0.0, 0.0, 0.0], "optB88-vdW": [0.0, 0.0, 0.0], "RPBE": [0.0, 0.0, 0.0], "range": [0.0, 0.0, 0.0], "range_without_RPBE": [0.0, 0.0, 0.0]}}}, "in_rev-vdW-DF2": {"apart": {"AlH(CH3)Cl*": "Al to 3 Al and 1 Ta; Cl to 1 Al; H to 1 Al", "Al(CH3)Cl*": "Al to 4 Al and 1 Ta; Cl to 1 Al", "H*": "H to 2 Al"}, "along_the_path": {"before": {"eV_against_the_top_on_the_structures_mesh": -0.43, "parting_Al1–H7_Å": 1.82, "bonded": "Al to 3 Al and 1 Ta; Cl to 1 Al; H to 1 Al"}, "top": {"eV_against_the_top_on_the_structures_mesh": 0.0, "parting_Al1–H7_Å": 2.58, "bonded": "Al to 4 Al and 1 Ta; Cl to 1 Al; H to 1 Al"}, "after": {"eV_against_the_top_on_the_structures_mesh": -0.05, "parting_Al1–H7_Å": 2.78, "bonded": "Al to 4 Al and 1 Ta; Cl to 1 Al; H to 2 Al"}}, "at_the_top": {"bonds_to_the_slab_Å": {"Al1–Ta(s)": [2.68], "Al1–Al(s)": [2.9, 2.92, 2.96, 3.0], "Cl6–Al(s)": [2.4], "H7–Al(s)": [1.7]}, "own_bonds_Å": {"Al1–C2": 1.97, "C2–H3": 1.1, "C2–H4": 1.1, "C2–H5": 1.1, "Al1–Cl6": 2.37}, "bader_charge_e": -1.03, "bader_charges_e": {"Al1": 1.35, "C2": -0.72, "H3": -0.01, "H4": 0.01, "H5": 0.01, "Cl6": -0.88, "H7": -0.79}, "work_function_eV": {"clean": 4.01, "with_it": 4.22}, "d_band_centre_of_the_bonded_atoms_when_clean_eV": 0.47, "largest_move_of_a_slab_atom_Å": 0.18, "wavenumbers_cm-1": "361i 28i 56 83 88 134 168 178 224 297 563 611 628 655 1171 1388 1391 1401 2924 2998 3010", "structure_Å": "Al1 0.00 0.00 1.43; C2 -1.12 0.40 3.00; H3 -2.12 0.77 2.72; H4 -1.25 -0.51 3.60; H5 -0.65 1.17 3.65; Cl6 1.54 -1.51 2.40; H7 0.46 2.54 1.45; Ta(s) 0.12 0.02 -1.24; Al(s) 1.55 -2.14 0.09; Al(s) -1.21 2.23 -0.01; Al(s) -1.26 -2.14 -0.07; Al(s) 1.52 2.25 0.15"}}, "notes": ["No barrier was sought between the gas and its adsorbed state.", "In rev-vdW-DF2, r²SCAN+rVV10, optB88-vdW, RPBE the top lies below the reactants or the products, so the barrier is only the rise to the higher of those."], "notes_on_the_results": {"doubts": ["The minimum just after the top lies 0.20 eV below the products apart, so the way back from there is that much higher."]}, "run_times": ["a search for a fragment's poses with the learned potential PET-MAD (91 atoms): 316 s on 16 vCPUs (AMD EPYC).", "a search for a step's saddles with the learned potential PET-MAD (91 atoms): 1,153 s on 16 vCPUs (Intel Xeon).", "rev-vdW-DF2 search for a saddle and its ends in our DFT code, with the learned potential PET-MAD choosing the steps, 2 runs (91 atoms): 277 to 464 s each on 16 vCPUs (AMD EPYC).", "rev-vdW-DF2 relaxation of a slab in our DFT code (84 atoms): 35 s on 16 vCPUs (AMD EPYC).", "rev-vdW-DF2 single point on a slab in our DFT code, with a search for lower electronic states, 3 runs (84 to 91 atoms): 18 to 240 s each on 16 vCPUs (AMD EPYC).", "r²SCAN+rVV10 single point on a slab in our DFT code, with a search for lower electronic states, 2 runs (84 to 91 atoms): 125 to 126 s each on 16 vCPUs (AMD EPYC).", "optB88-vdW single point on a slab in our DFT code, with a search for lower electronic states, 2 runs (84 to 91 atoms): 29 to 87 s each on 16 vCPUs (AMD EPYC, Intel Xeon).", "RPBE single point on a slab in our DFT code, with a search for lower electronic states, 2 runs (84 to 91 atoms): 28 to 58 s each on 16 vCPUs (AMD EPYC).", "searches for saddles and their ends with a learned potential, and not DFT (91 atoms): 25 s on one shared H100.", "rev-vdW-DF2 force constants of an adsorbate by finite differences in our DFT code, 2 runs (91 atoms): 415 to 510 s each on 16 vCPUs (AMD EPYC, Intel Xeon)."]}